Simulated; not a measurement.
{"series": "Binding of F⁻, to give Al(III) with n × fluoride, at a net charge of +3 − n", "what_changes": "the number of ligands, n", "about": "These values are gathered from the members' own records, and the series may have further members that aren't given here. A pair of members is compared in the methods that have both. The methods disagree on it if two put it in opposite orders, each by more than any stated margin, and it's otherwise too close to tell if one is within that margin. Signs are counted likewise. A percentage is null where the mean size is within the margin. Agreement between methods doesn't show that they're right.", "quantities": [{"quantity": "log₁₀ K of binding, with 12 outer waters", "methods_and_checks": ["Single points in def2-TZVPD and SMD water, with any CCSD(T) in a local approximation (DLPNO) and near its basis limit, on B3LYP-D4's structures and vibrations of the lowest forms that a learned potential proposed, at 25 °C. Any CCSD(T) has ωB97M-V's outer waters. All methods share their arrangements, which scatter by about 6 kJ/mol a solute, so small differences between members may be chance. Against 553 binding constants that were measured, or follow from measured constants, ωB97M-V's values with 12 outer waters were 2.5 powers of ten off on average (50% of their mean size), with a mean error of +1.8. The other methods' average misses were: PBE0-D3(BJ) 3.3, r²SCAN-D4 2.9, CCSD(T) 2.5 (on 131). Between like-charged cases that differ only in the ion or the ligand, the 2741 changes were off by 67% of their measured mean size, and 92% of the 1754 of a power of ten or more had the right sign. Within one oxidation state, the 2708 changes were off by 67% of their measured mean size, and 92% of the 1736 of a power of ten or more had the right sign. The check of ωB97M-V, whose marks were 2 powers of ten, 50% and 85%, was missed."], "members": [{"member": "n = 1", "note": "[Al(H₂O)₆]³⁺ + F⁻ ⇌ [AlF(H₂O)₅]²⁺ + H₂O.", "ωB97M-V": 6.1, "PBE0-D3(BJ)": 5.8, "r²SCAN-D4": 5.9, "CCSD(T)": 8.0}, {"member": "n = 2", "note": "[AlF(H₂O)₅]²⁺ + F⁻ ⇌ [AlF₂(H₂O)₄]⁺ + H₂O.", "ωB97M-V": 5.2, "PBE0-D3(BJ)": 5.2, "r²SCAN-D4": 4.6, "CCSD(T)": 7.0}, {"member": "n = 3", "note": "[AlF₂(H₂O)₄]⁺ + F⁻ ⇌ [AlF₃(H₂O)₃] + H₂O.", "ωB97M-V": 4.6, "PBE0-D3(BJ)": 3.9, "r²SCAN-D4": 3.8, "CCSD(T)": 6.1}, {"member": "n = 4", "note": "[AlF₃(H₂O)₃] + F⁻ ⇌ [AlF₄(H₂O)₂]⁻ + H₂O.", "ωB97M-V": 3.3, "PBE0-D3(BJ)": 2.6, "r²SCAN-D4": 2.9, "CCSD(T)": 4.5}, {"member": "n = 5", "note": "[AlF₄(H₂O)₂]⁻ + F⁻ ⇌ [AlF₅(H₂O)]²⁻ + H₂O.", "ωB97M-V": -0.5, "PBE0-D3(BJ)": -1.0, "r²SCAN-D4": -1.0, "CCSD(T)": 0.1}, {"member": "n = 6", "note": "[AlF₅(H₂O)]²⁻ + F⁻ ⇌ [AlF₆]³⁻ + H₂O.", "ωB97M-V": -0.6, "PBE0-D3(BJ)": -1.9, "r²SCAN-D4": -1.5}], "agreement": {"margin": 0.5, "all methods": {"on_each_member's_sign": {"agree": 5, "disagree": 0, "too_close_to_tell": 1}, "on_each_pair's_order": {"agree": 14, "disagree": 0, "too_close_to_tell": 1}}, "PBE0-D3(BJ) against ωB97M-V": {"on_each_member's_sign": {"agree": 5, "disagree": 0, "too_close_to_tell": 1}, "on_each_pair's_order": {"agree": 14, "disagree": 0, "too_close_to_tell": 1}, "mean_difference": -0.583, "mean_absolute_difference_as_percent_of_the_mean_size": 17.2, "mean_absolute_difference_in_changes_between_members_as_percent_of_their_mean_size": 15.2}, "r²SCAN-D4 against ωB97M-V": {"on_each_member's_sign": {"agree": 5, "disagree": 0, "too_close_to_tell": 1}, "on_each_pair's_order": {"agree": 14, "disagree": 0, "too_close_to_tell": 1}, "mean_difference": -0.567, "mean_absolute_difference_as_percent_of_the_mean_size": 16.7, "mean_absolute_difference_in_changes_between_members_as_percent_of_their_mean_size": 9.2}, "CCSD(T) against ωB97M-V": {"on_each_member's_sign": {"agree": 4, "disagree": 0, "too_close_to_tell": 1}, "on_each_pair's_order": {"agree": 10, "disagree": 0}, "mean_difference": 1.4, "mean_absolute_difference_as_percent_of_the_mean_size": 35.5, "mean_absolute_difference_in_changes_between_members_as_percent_of_their_mean_size": 21.2}}}, {"quantity": "log₁₀ K of binding, with no outer waters", "methods_and_checks": ["Single points in def2-TZVPD and SMD water, with any CCSD(T) in a local approximation (DLPNO) and near its basis limit, on B3LYP-D4's structures and vibrations of the lowest forms that a learned potential proposed, at 25 °C. Each species' form was chosen by ωB97M-V, allowing for outer waters, and so needn't be its lowest without them, or in another method. Against 553 binding constants that were measured, or follow from measured constants, ωB97M-V's values with no outer waters were 9.3 powers of ten off on average (185% of their mean size), with a mean error of +9.3. The other methods' average misses were: PBE0-D3(BJ) 10.0, r²SCAN-D4 10.1, LC-ωPBE-D3(BJ) 10.4, CCSD(T) 9.1 (on 188). Between like-charged cases that differ only in the ion or the ligand, the 2741 changes were off by 121% of their measured mean size, and 93% of the 1754 of a power of ten or more had the right sign. Within one oxidation state, the 2708 changes were off by 120% of their measured mean size, and 93% of the 1736 of a power of ten or more had the right sign. The check of ωB97M-V, whose marks were 2 powers of ten, 50% and 85%, was missed."], "members": [{"member": "n = 1", "note": "[Al(H₂O)₆]³⁺ + F⁻ ⇌ [AlF(H₂O)₅]²⁺ + H₂O.", "ωB97M-V": 25.7, "PBE0-D3(BJ)": 25.7, "r²SCAN-D4": 26.7, "LC-ωPBE-D3(BJ)": 24.6, "CCSD(T)": 27.6}, {"member": "n = 2", "note": "[AlF(H₂O)₅]²⁺ + F⁻ ⇌ [AlF₂(H₂O)₄]⁺ + H₂O.", "ωB97M-V": 23.8, "PBE0-D3(BJ)": 23.7, "r²SCAN-D4": 24.8, "LC-ωPBE-D3(BJ)": 22.7, "CCSD(T)": 25.6}, {"member": "n = 3", "note": "[AlF₂(H₂O)₄]⁺ + F⁻ ⇌ [AlF₃(H₂O)₃] + H₂O.", "ωB97M-V": 19.4, "PBE0-D3(BJ)": 19.3, "r²SCAN-D4": 20.2, "LC-ωPBE-D3(BJ)": 18.5, "CCSD(T)": 20.9}, {"member": "n = 4", "note": "[AlF₃(H₂O)₃] + F⁻ ⇌ [AlF₄(H₂O)₂]⁻ + H₂O.", "ωB97M-V": 15.7, "PBE0-D3(BJ)": 15.6, "r²SCAN-D4": 16.4, "LC-ωPBE-D3(BJ)": 14.9, "CCSD(T)": 17.0}, {"member": "n = 5", "note": "[AlF₄(H₂O)₂]⁻ + F⁻ ⇌ [AlF₅(H₂O)]²⁻ + H₂O.", "ωB97M-V": 10.4, "PBE0-D3(BJ)": 10.2, "r²SCAN-D4": 11.0, "LC-ωPBE-D3(BJ)": 9.8, "CCSD(T)": 11.0}, {"member": "n = 6", "note": "[AlF₅(H₂O)]²⁻ + F⁻ ⇌ [AlF₆]³⁻ + H₂O.", "ωB97M-V": 5.4, "PBE0-D3(BJ)": 5.0, "r²SCAN-D4": 5.9, "LC-ωPBE-D3(BJ)": 4.9}], "agreement": {"margin": 0.5, "all methods": {"on_each_member's_sign": {"agree": 6, "disagree": 0}, "on_each_pair's_order": {"agree": 15, "disagree": 0}}, "PBE0-D3(BJ) against ωB97M-V": {"on_each_member's_sign": {"agree": 6, "disagree": 0}, "on_each_pair's_order": {"agree": 15, "disagree": 0}, "mean_difference": -0.15, "mean_absolute_difference_as_percent_of_the_mean_size": 0.9, "mean_absolute_difference_in_changes_between_members_as_percent_of_their_mean_size": 1.6}, "r²SCAN-D4 against ωB97M-V": {"on_each_member's_sign": {"agree": 6, "disagree": 0}, "on_each_pair's_order": {"agree": 15, "disagree": 0}, "mean_difference": 0.767, "mean_absolute_difference_as_percent_of_the_mean_size": 4.6, "mean_absolute_difference_in_changes_between_members_as_percent_of_their_mean_size": 2.6}, "LC-ωPBE-D3(BJ) against ωB97M-V": {"on_each_member's_sign": {"agree": 6, "disagree": 0}, "on_each_pair's_order": {"agree": 15, "disagree": 0}, "mean_difference": -0.833, "mean_absolute_difference_as_percent_of_the_mean_size": 5.0, "mean_absolute_difference_in_changes_between_members_as_percent_of_their_mean_size": 3.2}, "CCSD(T) against ωB97M-V": {"on_each_member's_sign": {"agree": 5, "disagree": 0}, "on_each_pair's_order": {"agree": 10, "disagree": 0}, "mean_difference": 1.42, "mean_absolute_difference_as_percent_of_the_mean_size": 7.5, "mean_absolute_difference_in_changes_between_members_as_percent_of_their_mean_size": 8.0}}}, {"quantity": "the product's shortest bond from the centre to that ligand, in Å", "methods_and_checks": ["B3LYP-D4 in C-PCM water, with no outer waters. Each species' form was chosen by ωB97M-V, allowing for outer waters, and so needn't be its lowest without them, or in another method."], "members": [{"member": "n = 1", "note": "In [AlF(H₂O)₅]²⁺.", "B3LYP-D4": 1.724}, {"member": "n = 2", "note": "In [AlF₂(H₂O)₄]⁺.", "B3LYP-D4": 1.733}, {"member": "n = 3", "note": "In [AlF₃(H₂O)₃].", "B3LYP-D4": 1.754}, {"member": "n = 4", "note": "In [AlF₄(H₂O)₂]⁻.", "B3LYP-D4": 1.774}, {"member": "n = 5", "note": "In [AlF₅(H₂O)]²⁻.", "B3LYP-D4": 1.794}, {"member": "n = 6", "note": "In [AlF₆]³⁻.", "B3LYP-D4": 1.852}]}]}